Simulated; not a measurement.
{"material": "amorphous SiO₂/largely crystalline HfO₂ with an oxide layer of 75% Sc and 25% Mo", "family": "dipole layers between amorphous silica and largely crystalline hafnia", "design": {"dopant": "Sc", "codopant": "Mo", "share": 25}, "added_cations_1e14_per_cm2": {"Mo": 1.81, "Sc": 5.44}, "method": "Learned potentials made this structure. NEP89 quenched the two films, and PET-MAD relaxed them, and then, with every mass set to 25 u, melted the middle of the stack at 5000 K, held it at 3200 K for 4.5 ps, cooled it to 1400 K in 9 ps and then to 100 K, and relaxed it. r²SCAN at 500 eV (PAW, Γ point, dipole correction) then relaxed it for up to 12 steps, towards 0.12 eV/Å. Atoms tagged 0 stayed where the potentials put them, and those tagged 2 moved as one body. The undoped stacks' and crystalline oxides' values were calculated beforehand in the DFT code, with the same PAW files. A threshold shift is the vacuum step of a blank, which is the same stack with a layer of HfO₂, less this stack's.", "check_against_measurements": "This method missed its check: for six elements, differences between mean shifts were 0.32 V off, where 0.25 was allowed and predicting no change gives 0.44. That supports a large change's direction, and not its size. The other quantities are unchecked. No measured shift was compared for Mo. Measured with Sc alone, in other stacks: −0.05 V for a whole film of its oxide, with fixed charge taken out (Adachi et al., ECS Transactions 11(4), 157, 2007).", "limits": "There is no silicon channel, gate metal or fixed charge, and the layer was put at the interface by hand. The potentials have no explicit long-range electrostatics. PET-MAD's energies favour large dipoles more than r²SCAN's do, so it probably exaggerates differences between layers. The slab's free faces can set its gap. The melt's height is fixed by an assumed volume for each oxide, which the added thickness mostly repeats.", "note": "This is one small glass. Its step scatters from glass to glass by 0.6 to 1.2 V, depending on the layer, so only the mean of many is a prediction. A state's shares are as the DFT code divides it among the atoms, and another division would give other shares.", "zero_of_the_shifts": "The blank only adds HfO₂ to HfO₂, which should shift nothing, yet its vacuum step lies 0.26 ± 0.05 V from that of the stack with no layer, for an unknown cause. So the zero of these shifts is unsure by about that much, and those from the blank were mostly more negative than the measured ones. This layer's mean shift is negative from the blank and positive from the stack with no layer, so the calculation doesn't show which way it moves a threshold.", "threshold_shift_of_all_cells_V": {"mean": -0.052, "standard_error": 0.078, "cells": 125, "mean_from_the_stack_with_no_layer": 0.204}, "r2SCAN": {"vacuum_step_hafnia_less_silica_eV": -1.088, "slab_gap_eV": 2.846, "highest_filled_state_shares": {"Si": 0.01, "O": 0.95, "Hf": 0.01, "Sc": 0.03, "Mo": 0.0}, "lowest_empty_state_shares": {"Si": 0.0, "O": 0.39, "Hf": 0.03, "Sc": 0.03, "Mo": 0.55}, "threshold_shift_V": -1.054, "largest_force_left_eV_per_angstrom": 0.085, "dopants": {"Mo": {"effective_coordination_number": 4.27, "oxygen_bond_angstrom": 1.807, "share_of_its_oxygens_on_Si": 0.0, "share_of_its_oxygens_on_Hf": 0.44}, "Sc": {"effective_coordination_number": 4.81, "oxygen_bond_angstrom": 2.066, "share_of_its_oxygens_on_Si": 0.27, "share_of_its_oxygens_on_Hf": 0.62}}, "Si_O_Si_bridges": 43, "oxygens_on_one_Si": 10, "O_O_bonds": 0}, "structure_from_the_learned_potentials": {"cell_angstrom": [10.5, 10.5, 29.0], "elements": "Si Si O O O Si O Si Si O O Si O O Si O O O O O O Si O O Si Si Si Si O O O Si O O O O Si O Si O O O O O Si O O O Si O O Si O Si O O Si O O O Si O Si O O O O O Si O Si O Hf O Hf O O O O O O O O O Hf Hf Hf Hf O O O O O O O Hf Hf Hf O O O O O Hf Hf O O O O Hf O Hf O O O Hf O Hf Hf O Hf O O Hf O O O O Hf Hf Hf O Hf O O O O O Hf O Hf O O O O Sc O O Sc O Sc O O O Sc Mo O O O O O O Sc O Sc O Mo", "tags": "11010011101110000100101101000010011000100000001101111100010111110011101111111111112121212122211211222122222122221212212212121221212111212111122211111111111111111111111", "positions_angstrom": [[9.53, 5.108, 15.136], [5.625, 7.47, 9.353], [6.332, 1.3, 5.077], [0.424, 1.061, 15.347], [5.314, 8.679, 8.285], [4.929, 1.329, 5.931], [5.014, 10.072, 12.597], [7.873, 3.336, 10.357], [1.0, 9.442, 11.887], [9.841, 3.925, 6.804], [6.323, 2.983, 10.678], [9.001, 0.703, 11.532], [0.419, 3.742, 11.365], [1.359, 10.039, 5.324], [8.41, 9.022, 7.271], [3.289, 8.158, 5.504], [5.456, 6.79, 6.3], [8.4, 4.404, 11.462], [3.045, 9.826, 7.517], [9.927, 9.384, 6.842], [4.396, 6.561, 9.886], [8.284, 3.799, 7.266], [4.061, 1.764, 11.447], [10.469, 0.065, 11.303], [10.483, 0.13, 5.969], [10.297, 6.901, 10.852], [7.74, 1.018, 5.852], [6.879, 6.454, 6.995], [4.402, 2.863, 6.011], [0.426, 1.409, 6.839], [2.508, 10.022, 11.786], [3.821, 6.833, 6.283], [3.861, 0.31, 5.241], [5.771, 2.438, 13.284], [5.034, 6.691, 12.92], [8.003, 7.577, 6.666], [0.567, 2.962, 7.231], [3.082, 6.84, 7.762], [0.775, 4.283, 9.869], [7.867, 2.301, 6.838], [8.279, 9.181, 8.863], [9.19, 0.723, 5.098], [6.716, 6.516, 8.614], [3.444, 5.372, 5.657], [4.472, 10.071, 8.29], [1.948, 3.514, 6.656], [7.042, 9.032, 14.184], [4.273, 10.315, 9.876], [2.856, 9.693, 5.887], [9.638, 4.114, 13.8], [8.741, 1.969, 10.567], [3.371, 5.738, 8.941], [6.367, 8.164, 10.589], [4.028, 5.444, 13.056], [8.104, 3.951, 8.858], [0.556, 2.949, 8.849], [3.469, 4.04, 6.606], [0.933, 8.069, 10.952], [7.447, 10.14, 6.633], [10.3, 6.121, 12.299], [5.159, 2.894, 11.811], [0.578, 9.028, 13.417], [9.806, 4.538, 12.28], [10.395, 5.713, 9.721], [3.98, 4.497, 8.112], [5.157, 0.792, 7.465], [2.232, 4.988, 9.788], [7.831, 10.108, 11.222], [3.979, 0.14, 11.448], [7.414, 4.981, 6.57], [7.847, 8.757, 10.356], [8.882, 7.636, 10.813], [7.856, 1.25, 19.845], [7.678, 10.397, 18.281], [4.607, 2.812, 15.064], [2.606, 5.588, 19.713], [7.834, 7.658, 18.008], [7.674, 2.447, 18.18], [5.704, 5.49, 19.871], [7.872, 0.752, 15.46], [6.021, 2.474, 20.262], [5.855, 3.028, 16.519], [2.401, 9.609, 23.914], [5.878, 8.009, 20.267], [2.399, 2.925, 22.389], [0.826, 6.675, 19.802], [5.899, 8.174, 22.394], [6.676, 0.445, 13.788], [4.15, 6.771, 21.908], [2.985, 1.36, 14.148], [9.401, 9.605, 23.919], [7.649, 9.293, 22.101], [2.399, 1.549, 23.861], [9.392, 2.604, 20.192], [8.679, 0.916, 13.106], [4.152, 0.26, 23.486], [6.542, 1.1, 16.979], [9.41, 3.72, 18.252], [2.4, 6.8, 23.864], [0.65, 9.292, 22.098], [0.652, 6.772, 21.907], [5.331, 0.789, 15.292], [0.649, 4.043, 22.096], [5.9, 2.926, 22.389], [7.651, 0.258, 23.487], [2.397, 4.358, 23.915], [7.648, 6.773, 21.908], [2.262, 2.704, 20.266], [4.148, 1.522, 21.905], [7.65, 5.509, 23.487], [0.652, 1.521, 21.903], [9.4, 2.925, 22.388], [0.26, 5.05, 18.892], [5.901, 4.354, 23.918], [5.075, 0.707, 18.307], [4.149, 5.509, 23.489], [7.651, 1.521, 21.904], [7.456, 6.723, 19.732], [0.65, 5.508, 23.486], [9.4, 6.796, 23.861], [0.688, 1.263, 19.72], [4.15, 4.043, 22.1], [2.567, 0.271, 19.612], [9.4, 8.175, 22.393], [2.684, 10.086, 16.452], [4.153, 9.295, 22.097], [9.4, 1.545, 23.857], [4.416, 4.297, 11.957], [2.401, 8.176, 22.391], [4.226, 6.797, 19.823], [0.651, 0.26, 23.485], [4.11, 3.377, 18.638], [4.131, 1.72, 19.721], [3.722, 7.756, 17.94], [5.899, 9.603, 23.923], [9.474, 0.019, 20.051], [9.4, 4.356, 23.916], [5.263, 5.606, 17.313], [2.217, 9.254, 18.356], [2.885, 2.541, 16.424], [9.336, 9.12, 18.372], [5.901, 1.543, 23.856], [7.65, 4.043, 22.099], [5.897, 6.794, 23.864], [0.696, 7.899, 18.238], [5.058, 8.264, 13.956], [2.434, 8.1, 20.225], [9.37, 7.693, 20.157], [1.392, 7.036, 13.965], [9.443, 4.072, 16.36], [9.499, 10.237, 14.792], [4.254, 4.722, 14.547], [2.696, 5.424, 16.873], [7.953, 4.966, 18.912], [2.186, 3.986, 18.495], [2.156, 1.092, 15.653], [9.26, 8.985, 16.259], [0.655, 2.56, 18.192], [2.502, 5.887, 12.871], [0.36, 6.021, 15.173], [8.241, 6.073, 15.116], [3.188, 7.494, 15.016], [7.604, 7.686, 15.918], [5.575, 7.546, 15.749], [6.061, 3.993, 18.502], [0.538, 10.378, 18.129], [3.994, 6.557, 16.495]]}, "structure_after_r2SCAN": {"cell_angstrom": [10.5, 10.5, 29.0], "elements": "Si Si O O O Si O Si Si O O Si O O Si O O O O O O Si O O Si Si Si Si O O O Si O O O O Si O Si O O O O O Si O O O Si O O Si O Si O O Si O O O Si O Si O O O O O Si O Si O Hf O Hf O O O O O O O O O Hf Hf Hf Hf O O O O O O O Hf Hf Hf O O O O O Hf Hf O O O O Hf O Hf O O O Hf O Hf Hf O Hf O O Hf O O O O Hf Hf Hf O Hf O O O O O Hf O Hf O O O O Sc O O Sc O Sc O O O Sc Mo O O O O O O Sc O Sc O Mo", "tags": "11010011101110000100101101000010011000100000001101111100010111110011101111111111112121212122211211222122222122221212212212121221212111212111122211111111111111111111111", "positions_angstrom": [[9.629, 5.183, 15.064], [5.637, 7.478, 9.358], [6.332, 1.3, 5.077], [0.583, 1.168, 15.22], [5.314, 8.679, 8.285], [4.929, 1.329, 5.931], [5.082, 10.138, 12.547], [7.904, 3.31, 10.332], [1.056, 9.445, 11.804], [9.841, 3.925, 6.804], [6.359, 2.924, 10.611], [9.087, 0.709, 11.442], [0.448, 3.738, 11.35], [1.359, 10.039, 5.324], [8.41, 9.022, 7.271], [3.289, 8.158, 5.504], [5.456, 6.79, 6.3], [8.423, 4.362, 11.454], [3.045, 9.826, 7.517], [9.927, 9.384, 6.842], [4.403, 6.573, 9.883], [8.284, 3.799, 7.266], [4.066, 1.808, 11.405], [10.537, 0.051, 11.173], [10.483, 0.13, 5.969], [10.329, 6.9, 10.821], [7.74, 1.018, 5.852], [6.879, 6.454, 6.995], [4.402, 2.863, 6.011], [0.426, 1.409, 6.839], [2.562, 10.028, 11.755], [3.821, 6.833, 6.283], [3.861, 0.31, 5.241], [5.853, 2.478, 13.196], [5.146, 6.738, 12.804], [8.003, 7.577, 6.666], [0.567, 2.962, 7.231], [3.082, 6.84, 7.762], [0.791, 4.282, 9.856], [7.867, 2.301, 6.838], [8.279, 9.181, 8.863], [9.19, 0.723, 5.098], [6.716, 6.516, 8.614], [3.444, 5.372, 5.657], [4.472, 10.071, 8.29], [1.948, 3.514, 6.656], [7.159, 9.106, 14.07], [4.299, 10.341, 9.863], [2.856, 9.693, 5.887], [9.694, 4.137, 13.773], [8.797, 1.954, 10.468], [3.382, 5.744, 8.942], [6.39, 8.176, 10.587], [4.135, 5.499, 12.958], [8.104, 3.951, 8.858], [0.556, 2.949, 8.849], [3.469, 4.04, 6.606], [0.984, 8.055, 10.9], [7.447, 10.14, 6.633], [10.341, 6.117, 12.257], [5.198, 2.913, 11.744], [0.628, 9.061, 13.334], [9.836, 4.539, 12.251], [10.405, 5.707, 9.692], [3.98, 4.497, 8.112], [5.157, 0.792, 7.465], [2.243, 4.993, 9.783], [7.892, 10.118, 11.212], [4.016, 0.185, 11.428], [7.414, 4.981, 6.57], [7.872, 8.756, 10.358], [8.918, 7.645, 10.807], [8.035, 1.343, 19.733], [7.864, 10.485, 18.167], [4.753, 2.892, 15.005], [2.782, 5.701, 19.605], [7.997, 7.75, 17.889], [7.855, 2.532, 18.073], [5.865, 5.612, 19.712], [8.026, 0.817, 15.347], [6.203, 2.577, 20.144], [6.04, 3.113, 16.414], [2.58, 9.701, 23.794], [6.047, 8.119, 20.15], [2.578, 3.017, 22.268], [1.001, 6.785, 19.682], [6.078, 8.266, 22.274], [6.809, 0.517, 13.711], [4.328, 6.863, 21.788], [3.145, 1.42, 14.057], [9.58, 9.698, 23.799], [7.828, 9.385, 21.981], [2.578, 1.641, 23.741], [9.566, 2.696, 20.088], [8.818, 0.983, 13.01], [4.33, 0.352, 23.366], [6.725, 1.182, 16.879], [9.579, 3.824, 18.185], [2.579, 6.892, 23.744], [0.828, 9.385, 21.978], [0.831, 6.864, 21.787], [5.488, 0.868, 15.224], [0.828, 4.135, 21.976], [6.078, 3.018, 22.268], [7.83, 0.351, 23.367], [2.576, 4.45, 23.795], [7.827, 6.865, 21.788], [2.438, 2.802, 20.152], [4.327, 1.614, 21.784], [7.829, 5.601, 23.367], [0.831, 1.613, 21.783], [9.579, 3.017, 22.268], [0.44, 5.152, 18.797], [6.08, 4.446, 23.798], [5.266, 0.794, 18.214], [4.328, 5.601, 23.369], [7.83, 1.613, 21.784], [7.624, 6.826, 19.616], [0.829, 5.601, 23.366], [9.579, 6.888, 23.741], [0.873, 1.356, 19.602], [4.329, 4.135, 21.98], [2.751, 0.378, 19.472], [9.579, 8.267, 22.272], [2.85, 10.15, 16.325], [4.332, 9.388, 21.977], [9.579, 1.637, 23.737], [4.509, 4.343, 11.859], [2.58, 8.268, 22.271], [4.39, 6.915, 19.702], [0.83, 0.352, 23.364], [4.288, 3.476, 18.526], [4.315, 1.821, 19.603], [3.881, 7.823, 17.805], [6.078, 9.695, 23.802], [9.659, 0.117, 19.928], [9.579, 4.448, 23.796], [5.443, 5.674, 17.137], [2.394, 9.352, 18.227], [3.063, 2.61, 16.335], [9.515, 9.21, 18.251], [6.08, 1.635, 23.736], [7.829, 4.135, 21.978], [6.076, 6.886, 23.743], [0.881, 7.994, 18.112], [5.175, 8.321, 13.833], [2.607, 8.214, 20.105], [9.547, 7.797, 20.036], [1.508, 7.074, 13.881], [9.512, 4.18, 16.304], [9.67, 10.325, 14.683], [4.38, 4.783, 14.448], [2.848, 5.501, 16.777], [8.125, 5.057, 18.851], [2.354, 4.091, 18.409], [2.309, 1.171, 15.556], [9.416, 9.074, 16.143], [0.824, 2.658, 18.083], [2.603, 5.924, 12.774], [0.488, 6.05, 15.093], [8.367, 6.18, 14.992], [3.315, 7.546, 14.884], [7.737, 7.796, 15.805], [5.701, 7.661, 15.637], [6.238, 4.092, 18.374], [0.719, 10.475, 18.008], [4.149, 6.615, 16.364]]}, "run_times": ["melt and quench of 2 cells with the learned potential PET-MAD, 64 runs (167 atoms): 2,486 to 5,265 s each on 4 vCPUs (AMD EPYC, Intel Xeon).", "r²SCAN relaxation, 127 runs (167 atoms): 100 to 968 s each on 16 vCPUs (AMD EPYC, Intel Xeon).", "HSE06 single point, 4 runs (167 atoms): 435 to 449 s each on 16 vCPUs (AMD EPYC)."]}